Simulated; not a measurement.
{"series": "Ions by the loss of OMe from Si(OMe)ₙ(OEt), in the gas", "what_changes": "the number of OMe ligands, n", "about": "These values are gathered from the members' own records, and the series may have further members that aren't given here. A pair of members is compared in the methods that have both. The methods disagree on it if two put it in opposite orders, each by more than any stated margin, and it's otherwise too close to tell if one is within that margin. Signs are counted likewise. A percentage is null where the mean size is within the margin. Agreement between methods doesn't show that they're right.", "quantities": [{"quantity": "the threshold at 0 K of dissociative attachment, with the electron on what is lost, in eV", "methods_and_checks": ["A threshold is the least energy that an electron has to bring for the parts at rest, with no barrier or resonance calculated, and a negative one means that the step gives out energy. Single points in PySCF, in a triple-zeta basis with diffuse functions (quadruple zeta for CCSD(T)), on ωB97X-D3(BJ) structures, with a shared spin–orbit shift and, unless the value is vertical, zero-point energy. A member may never have been made. Each ion has the lowest form that any start reached. Other isomers weren't searched for, and may lie lower. Thresholds of attachment aren't checked against measurements."], "members": [{"member": "e⁻ + Si(OMe)(OEt) → Si(OEt) + OCH3⁻", "ωB97M-V": 3.32, "PBE0-D3(BJ)": 3.13, "r²SCAN-D4": 3.12, "B2GP-PLYP-D3(BJ)": 3.24, "CCSD(T)": 3.27}, {"member": "e⁻ + Si(OMe)2(OEt) → Si(OMe)(OEt) + OCH3⁻", "ωB97M-V": 1.15, "PBE0-D3(BJ)": 1.4, "r²SCAN-D4": 1.51, "B2GP-PLYP-D3(BJ)": 1.36, "CCSD(T)": 1.31}, {"member": "e⁻ + Si(OMe)3(OEt) → Si(OMe)2(OEt) + OCH3⁻", "ωB97M-V": 3.9, "PBE0-D3(BJ)": 3.65, "r²SCAN-D4": 3.57, "B2GP-PLYP-D3(BJ)": 3.82}], "agreement": {"margin": 0.05, "all methods": {"on_each_member's_sign": {"agree": 3, "disagree": 0}, "on_each_pair's_order": {"agree": 3, "disagree": 0}}, "PBE0-D3(BJ) against ωB97M-V": {"on_each_member's_sign": {"agree": 3, "disagree": 0}, "on_each_pair's_order": {"agree": 3, "disagree": 0}, "mean_difference": -0.0633, "mean_absolute_difference_as_percent_of_the_mean_size": 8.2, "mean_absolute_difference_in_changes_between_members_as_percent_of_their_mean_size": 18.2}, "r²SCAN-D4 against ωB97M-V": {"on_each_member's_sign": {"agree": 3, "disagree": 0}, "on_each_pair's_order": {"agree": 3, "disagree": 0}, "mean_difference": -0.0567, "mean_absolute_difference_as_percent_of_the_mean_size": 10.6, "mean_absolute_difference_in_changes_between_members_as_percent_of_their_mean_size": 25.1}, "B2GP-PLYP-D3(BJ) against ωB97M-V": {"on_each_member's_sign": {"agree": 3, "disagree": 0}, "on_each_pair's_order": {"agree": 3, "disagree": 0}, "mean_difference": 0.0167, "mean_absolute_difference_as_percent_of_the_mean_size": 4.4, "mean_absolute_difference_in_changes_between_members_as_percent_of_their_mean_size": 10.5}, "CCSD(T) against ωB97M-V": {"on_each_member's_sign": {"agree": 2, "disagree": 0}, "on_each_pair's_order": {"agree": 1, "disagree": 0}, "mean_difference": 0.055, "mean_absolute_difference_as_percent_of_the_mean_size": 4.7, "mean_absolute_difference_in_changes_between_members_as_percent_of_their_mean_size": 9.7}}}, {"quantity": "the threshold at 0 K of dissociative ionisation, in eV", "methods_and_checks": ["A threshold is the least energy that an electron has to bring for the parts at rest, with no barrier or resonance calculated, and a negative one means that the step gives out energy. Single points in PySCF, in a triple-zeta basis with diffuse functions (quadruple zeta for CCSD(T)), on ωB97X-D3(BJ) structures, with a shared spin–orbit shift and, unless the value is vertical, zero-point energy. A member may never have been made. Each ion has the lowest form that any start reached. Other isomers weren't searched for, and may lie lower. The check that follows covers only the members that are marked as within it. On 16 measured thresholds of dissociative ionisation (of halomethanes, three hydrides and three carbonyls), ωB97M-V is off by a mean of 0.25 eV (2.1%), which passes the limit of 3% that was set beforehand, as do its trends."], "members": [{"member": "e⁻ + Si(OMe)(OEt) → Si(OEt)⁺ + OCH3 + 2 e⁻", "ωB97M-V": 10.7, "PBE0-D3(BJ)": 10.74, "r²SCAN-D4": 10.75, "B2GP-PLYP-D3(BJ)": 10.78, "CCSD(T)": 10.9}, {"member": "e⁻ + Si(OMe)2(OEt) → Si(OMe)(OEt)⁺ + OCH3 + 2 e⁻", "ωB97M-V": 11.09, "PBE0-D3(BJ)": 11.05, "r²SCAN-D4": 11.02, "B2GP-PLYP-D3(BJ)": 11.17, "CCSD(T)": 11.33}, {"member": "e⁻ + Si(OMe)3(OEt) → Si(OMe)2(OEt)⁺ + OCH3 + 2 e⁻", "ωB97M-V": 11.22, "PBE0-D3(BJ)": 11.09, "r²SCAN-D4": 11.07, "B2GP-PLYP-D3(BJ)": 11.2}], "agreement": {"margin": 0.05, "all methods": {"on_each_member's_sign": {"agree": 3, "disagree": 0}, "on_each_pair's_order": {"agree": 2, "disagree": 0, "too_close_to_tell": 1}}, "PBE0-D3(BJ) against ωB97M-V": {"on_each_member's_sign": {"agree": 3, "disagree": 0}, "on_each_pair's_order": {"agree": 2, "disagree": 0, "too_close_to_tell": 1}, "mean_difference": -0.0433, "mean_absolute_difference_as_percent_of_the_mean_size": 0.6, "mean_absolute_difference_in_changes_between_members_as_percent_of_their_mean_size": 32.7}, "r²SCAN-D4 against ωB97M-V": {"on_each_member's_sign": {"agree": 3, "disagree": 0}, "on_each_pair's_order": {"agree": 2, "disagree": 0, "too_close_to_tell": 1}, "mean_difference": -0.0567, "mean_absolute_difference_as_percent_of_the_mean_size": 0.8, "mean_absolute_difference_in_changes_between_members_as_percent_of_their_mean_size": 38.5}, "B2GP-PLYP-D3(BJ) against ωB97M-V": {"on_each_member's_sign": {"agree": 3, "disagree": 0}, "on_each_pair's_order": {"agree": 2, "disagree": 0, "too_close_to_tell": 1}, "mean_difference": 0.0467, "mean_absolute_difference_as_percent_of_the_mean_size": 0.5, "mean_absolute_difference_in_changes_between_members_as_percent_of_their_mean_size": 19.2}, "CCSD(T) against ωB97M-V": {"on_each_member's_sign": {"agree": 2, "disagree": 0}, "on_each_pair's_order": {"agree": 1, "disagree": 0}, "mean_difference": 0.22, "mean_absolute_difference_as_percent_of_the_mean_size": 2.0, "mean_absolute_difference_in_changes_between_members_as_percent_of_their_mean_size": 10.3}}}, {"quantity": "the threshold at 0 K of dissociative attachment, with the electron on what remains, in eV", "methods_and_checks": ["A threshold is the least energy that an electron has to bring for the parts at rest, with no barrier or resonance calculated, and a negative one means that the step gives out energy. Single points in PySCF, in a triple-zeta basis with diffuse functions (quadruple zeta for CCSD(T)), on ωB97X-D3(BJ) structures, with a shared spin–orbit shift and, unless the value is vertical, zero-point energy. A member may never have been made. Each ion has the lowest form that any start reached. Other isomers weren't searched for, and may lie lower. Thresholds of attachment aren't checked against measurements."], "members": [{"member": "e⁻ + Si(OMe)(OEt) → Si(OEt)⁻ + OCH3", "ωB97M-V": 4.44, "PBE0-D3(BJ)": 3.96, "r²SCAN-D4": 3.89, "B2GP-PLYP-D3(BJ)": 4.38, "CCSD(T)": 4.37}, {"member": "e⁻ + Si(OMe)2(OEt) → Si(OMe)(OEt)⁻ + OCH3", "ωB97M-V": 2.92, "PBE0-D3(BJ)": 2.85, "r²SCAN-D4": 2.91, "B2GP-PLYP-D3(BJ)": 3.13, "CCSD(T)": 3.07}, {"member": "e⁻ + Si(OMe)3(OEt) → Si(OMe)2(OEt)⁻ + OCH3", "ωB97M-V": 3.81, "PBE0-D3(BJ)": 3.71, "r²SCAN-D4": 3.72, "B2GP-PLYP-D3(BJ)": 4.01}], "agreement": {"margin": 0.05, "all methods": {"on_each_member's_sign": {"agree": 3, "disagree": 0}, "on_each_pair's_order": {"agree": 3, "disagree": 0}}, "PBE0-D3(BJ) against ωB97M-V": {"on_each_member's_sign": {"agree": 3, "disagree": 0}, "on_each_pair's_order": {"agree": 3, "disagree": 0}, "mean_difference": -0.217, "mean_absolute_difference_as_percent_of_the_mean_size": 5.8, "mean_absolute_difference_in_changes_between_members_as_percent_of_their_mean_size": 27.0}, "r²SCAN-D4 against ωB97M-V": {"on_each_member's_sign": {"agree": 3, "disagree": 0}, "on_each_pair's_order": {"agree": 3, "disagree": 0}, "mean_difference": -0.217, "mean_absolute_difference_as_percent_of_the_mean_size": 5.8, "mean_absolute_difference_in_changes_between_members_as_percent_of_their_mean_size": 35.5}, "B2GP-PLYP-D3(BJ) against ωB97M-V": {"on_each_member's_sign": {"agree": 3, "disagree": 0}, "on_each_pair's_order": {"agree": 3, "disagree": 0}, "mean_difference": 0.117, "mean_absolute_difference_as_percent_of_the_mean_size": 4.2, "mean_absolute_difference_in_changes_between_members_as_percent_of_their_mean_size": 17.8}, "CCSD(T) against ωB97M-V": {"on_each_member's_sign": {"agree": 2, "disagree": 0}, "on_each_pair's_order": {"agree": 1, "disagree": 0}, "mean_difference": 0.04, "mean_absolute_difference_as_percent_of_the_mean_size": 3.0, "mean_absolute_difference_in_changes_between_members_as_percent_of_their_mean_size": 14.5}}}]}